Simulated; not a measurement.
{"formula": "MgZnSi2As4", "space_group": "I-4", "property": "orbital make-up of the electronic states", "method": {"name": "r²SCAN, with Löwdin's projections of the states", "program": "our DFT code", "known_error": "In our tests on 61 crystals, our DFT code and VASP agreed within 0.05 eV on a centre and 1 point on a share nine times in ten, but another choice of orbitals often changes a share by 10 to 60% of itself, and typically moves a centre by 0.1 eV, or by 0.3 for an early metal's d and 0.7 for a metal's p."}, "notes": ["Our DFT code projects the states on free atoms' orbitals, made orthogonal by Löwdin's method, and our own script averages over energy, so counts and shares are approximate.", "A shell's centre is the mean energy of the middle 80% of its filled states, over all its element's atoms, and its marks are the means around their 10% and 90% points. Its count includes its share of the bonds, so a formally empty shell has one too.", "In our tests against measurement (in arXiv:1505.05245 and arXiv:2007.11150), r²SCAN put the d states of Zn and Cd 1.6 to 3.2 eV too high.", "Energies are from the valence-band top, and states are counted down to −17 eV. A shell may have gaps between its marks, so its centre is a mean and needn't be a level. Weight in a distant band can pull a mark far out, and the centre too.", "The shares of the highest filled and the lowest empty state are means over any states that are degenerate with them. Those within 0.3 eV can differ, since a flatter band nearby can outweigh that state.", "The rest of the states lies in shells that aren't named, such as most elements' outer s, or in no orbital, as between the atoms. Most metals' empty p shells aren't projected on, so their neighbours' counts and shares take in part of that weight.", "The remaining notes are on the crystal's structure and ground state.", "The gap in r²SCAN is typically 20 to 30% too narrow, by our tests."], "structure": {"cell": {"a": 5.741, "c": 10.894}, "sites": [["Mg", "2a", 0, 0, 0], ["Zn", "2c", 0, 0.5, 0.25], ["Si", "2b", 0, 0, 0.5], ["Si", "2d", 0, 0.5, 0.75], ["As", "8g", 0.2253, 0.2425, 0.6283]], "relaxed_in": "r²SCAN", "starting_structure": "a calculated one from the Open Quantum Materials Database"}, "values": {"filled_shells": {"Zn 3d": {"electrons_per_atom": 10.0, "centre_eV": -6.79, "lower_mark_eV": -7.1, "upper_mark_eV": -6.5}, "Si 3p": {"electrons_per_atom": 2.4, "centre_eV": null, "lower_mark_eV": null, "upper_mark_eV": -1.8}, "As 4s": {"electrons_per_atom": 1.6, "centre_eV": -10.77, "lower_mark_eV": -12.6, "upper_mark_eV": -5.0}, "As 4p": {"electrons_per_atom": 4.1, "centre_eV": -2.68, "lower_mark_eV": -6.2, "upper_mark_eV": -0.7}}, "shares_within_0.3_eV_of_the_valence_band_top_percent": {"As 4p": 89, "Si 3p": 4, "Zn 3d": 1, "As 4s": 1, "the rest": 5}, "shares_within_0.3_eV_of_the_conduction_band_bottom_percent": {"Si 3p": 34, "As 4p": 20, "As 4s": 11, "the rest": 36}, "shares_of_the_highest_filled_state_percent": {"As 4p": 91, "Si 3p": 3, "Zn 3d": 2, "the rest": 5}, "shares_of_the_lowest_empty_state_percent": {"Si 3p": 47, "As 4s": 11, "As 4p": 11, "the rest": 31}}, "ground_state": {"method": "r²SCAN", "program": "our DFT code", "energy_above_hull_meV_per_atom": 14, "magnetic_order": "none"}, "notes_on_the_results": {"notes": ["Part of Si 3p lies far down, among the s bands, which pull its lower mark down to −11.2 eV, and can pull its centre too, which comes out at −4.96 eV, so neither is given as a value."]}, "run_times": {"this_property": ["Our DFT code, r²SCAN single point with density of states (8 atoms, 5×5×5 k-mesh, 11×11×11 k-mesh for the density of states): 15 s on 16 vCPUs (AMD EPYC)."]}}